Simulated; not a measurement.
{"formula": "Sc4Sb2AsSe", "space_group": "P2/m", "property": "relaxed structure and formation energy", "method": {"name": "r²SCAN", "program": "dft", "known_error": "On compounds other than oxides and halides in our tests, it missed measured formation enthalpies by 0.06 eV per atom and volumes by 1.6% on average. Its competing phases and elements may have used any of our builds. Put on one zero, their energies agreed within 0.13 meV per atom in nine of ten, but about one magnetic run in fifty ended in another state."}, "notes": ["A learned potential took the relaxation's first steps, and DFT finished it. No distortion of lower symmetry was looked for, except any that an order of spins or orbitals brings, so the crystal may be unstable against one.", "The values with spin–orbit coupling rest on a further run, with no atom moved. All the others leave it out.", "The hull is built from a list of measured and predicted phases of these elements, in the same method. Most of those were relaxed by a learned potential and then loosely by DFT, which in a few left the potential's cell as it was.", "In our tests the cohesive energies of 22 transition metals missed by 0.4 eV per atom on average, and a compound carries its elements' errors in proportion.", "The states at the Fermi level are averaged over about 0.1 eV.", "A label such as Sc1 counts that element's sites, in the structure's order.", "Our list of phases has no other structure of this formula, so none was compared."], "structure": {"cell": {"a": 6.924, "b": 3.998, "c": 6.993, "beta": 109.24}, "sites": [["Sc", "2m", 0.2392, 0, 0.732], ["Sc", "2n", 0.249, 0.5, 0.2643], ["Sb", "1a", 0, 0, 0], ["Sb", "1e", 0.5, 0.5, 0], ["As", "1f", 0, 0.5, 0.5], ["Se", "1g", 0.5, 0, 0.5]], "relaxed_in": "r²SCAN", "before_relaxation": {"source": "a calculated one from the Alexandria database", "space_group": "P2/m", "cell": {"a": 6.926, "b": 4.004, "c": 7.009, "beta": 109.17}, "sites": [["Sc", "2m", 0.2391, 0, 0.7308], ["Sc", "2n", 0.2503, 0.5, 0.2659], ["Sb", "1a", 0, 0, 0], ["Sb", "1e", 0.5, 0.5, 0], ["As", "1f", 0, 0.5, 0.5], ["Se", "1g", 0.5, 0, 0.5]]}}, "values": {"formation_energy_eV_per_atom": -1.417, "energy_above_hull_meV_per_atom": 27, "cohesive_energy_eV_per_atom": 4.74, "band_gap_eV": 0.0, "states_at_fermi_level_per_eV_per_atom": 0.28, "unenhanced_sommerfeld_coefficient_mJ_per_K2_per_mol_of_atoms": 0.66, "density_g_per_cm3": 5.24, "volume_Å3_per_atom": 22.85, "magnetic_order": "none", "formation_energy_with_spin_orbit_eV_per_atom": -1.418, "band_gap_with_spin_orbit_eV": 0.0, "states_at_fermi_level_with_spin_orbit_per_eV_per_atom": 0.28, "dimensions_of_bonding": 3, "is_polar": false, "nearest_neighbours_Å": {"Sc–As": 2.75, "Sc–Se": 2.8, "Sc–Sb": 2.88}, "neighbours": {"Sc1": "2 As at 2.76 Å, 1 Se at 2.80 Å and 3 Sb (1 at 2.88 and 2 at 2.92 Å)", "Sc2": "1 As at 2.75 Å, 2 Se at 2.80 Å and 3 Sb (2 at 2.88 and 1 at 2.92 Å)", "Sb1": "6 Sc at 2.88 Å [octahedron, angles 86 to 94°]", "Sb2": "6 Sc at 2.92 Å [octahedron, angles 86 to 94°]", "As": "6 Sc (2 at 2.75 and 4 at 2.76 Å) [AsSc₆ octahedron]", "Se": "6 Sc at 2.80 Å [SeSc₆ octahedron, angles 87 to 93°]"}, "shortest_distances_of_other_pairs_Å": {"Sc–Sc": 3.8, "Sb–Sb": 4.0}, "lowest_mixture_of_other_formulas": [{"formula": "ScSb", "space_group": "Fm-3m", "share_of_atoms": 0.5, "formation_energy_eV_per_atom": -1.121, "structure_is_from": "the Materials Project"}, {"formula": "Sc2AsSe", "space_group": "P6_3/mmc", "share_of_atoms": 0.5, "formation_energy_eV_per_atom": -1.767, "structure_is_from": "Alexandria"}], "energy_above_that_mixture_meV_per_atom": 27}, "notes_on_the_results": {"notes": ["Through its 2 As and 1 Se, Sc1 shares edges with 3 Sc, and corners with 9 Sc (Sc–As/Se–Sc 91 to 180°). Through its 1 As and 2 Se, Sc2 shares edges with 3 Sc, and corners with 9 Sc (Sc–As/Se–Sc 91 to 180°). That count leaves out Sb.", "The formation energy is relative to hcp Sc (ferromagnetic in r²SCAN, unlike the real metal; the moments lower that metal by about 40 meV per Sc atom), rhombohedral Sb, black As (not its usual form) and trigonal Se.", "No lower state came from starting with parallel spins."]}, "run_times": {"relaxation_and_ground_state": ["The learned potential PET-MAD, first guess at the structure, which DFT may not use (8 atoms): 12 s on 4 vCPUs (Intel Xeon).", "r²SCAN single point, 4 runs (8 atoms): from 10 s (168 k-points, light settings) to 19 s (168 k-points, spin-polarised, light settings) on 4 vCPUs (AMD EPYC), summing to 61 s.", "r²SCAN single point (8 atoms, 480 k-points): 11 s on 16 vCPUs (AMD EPYC).", "r²SCAN relaxation, 2 runs (8 atoms): 11 s (224 k-points, 5 steps) and 16 s (480 k-points, 4 steps) on 16 vCPUs (AMD EPYC).", "r²SCAN single point with band energies (8 atoms, 250 k-points, bands at 324 k-points): 13 s on 16 vCPUs (AMD EPYC).", "r²SCAN single point with density of states (8 atoms, 120 k-points, 960-point k-mesh for the density of states): 9 s on 16 vCPUs (AMD EPYC).", "r²SCAN+SOC single point with density of states (8 atoms, 120 k-points, 960-point k-mesh for the density of states): 34 s on 16 vCPUs (AMD EPYC).", "Together these used 30 vCPU-minutes."]}}